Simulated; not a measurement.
{"formula": "Sr2HfO4", "space_group": "I4_1/acd", "property": "relaxed structure and formation energy", "method": {"name": "r²SCAN", "program": "dft", "known_error": "On oxides and halides in our tests, it missed measured formation enthalpies by 0.07 eV per atom and volumes by 1% on average. Its competing phases and elements may have used any of our builds. Put on one zero, their energies agreed within 0.13 meV per atom in nine of ten, but about one magnetic run in fifty ended in another state."}, "notes": ["A learned potential took the relaxation's first steps, and DFT finished it. No distortion of lower symmetry was looked for, except any that an order of spins or orbitals brings, so the crystal may be unstable against one.", "The values with spin–orbit coupling rest on a further run, with no atom moved. All the others leave it out.", "The hull is built from a list of measured and predicted phases of these elements, in the same method. Most of those were relaxed by a learned potential and then loosely by DFT, which in a few left the potential's cell as it was.", "In our tests the cohesive energies of 22 transition metals missed by 0.4 eV per atom on average, and a compound carries its elements' errors in proportion.", "A label such as O1 counts that element's sites, in the structure's order.", "The formation energy is relative to fcc Sr (ferromagnetic in r²SCAN, unlike the real metal; the moments lower that metal by about 8 meV per Sr atom), hcp Hf and O₂ molecules.", "The relaxed crystal is itself among the listed phases, one from the Materials Project.", "The gap in r²SCAN is typically 20 to 30% too narrow, by our tests."], "structure": {"origin_choice": 2, "cell": {"a": 5.707, "c": 26.05}, "sites": [["Sr", "16d", 0, 0.25, 0.0498], ["Hf", "8a", 0, 0.25, 0.375], ["O", "16d", 0, 0.25, 0.2941], ["O", "16f", 0.2019, 0.4519, 0.125]], "relaxed_in": "r²SCAN", "before_relaxation": {"source": "a calculated one from the Alexandria database", "space_group": "I4_1/acd", "origin_choice": 2, "cell": {"a": 5.751, "c": 26.162}, "sites": [["Sr", "16d", 0, 0.25, 0.0498], ["Hf", "8a", 0, 0.25, 0.375], ["O", "16d", 0, 0.25, 0.2942], ["O", "16f", 0.2039, 0.4539, 0.125]]}}, "values": {"formation_energy_eV_per_atom": -3.441, "energy_above_hull_meV_per_atom": 18, "cohesive_energy_eV_per_atom": 6.49, "band_gap_eV": 4.68, "gap_is_direct": true, "least_direct_gap_eV": 4.68, "density_g_per_cm3": 6.54, "volume_Å3_per_atom": 15.15, "magnetic_order": "none", "formation_energy_with_spin_orbit_eV_per_atom": -3.44, "band_gap_with_spin_orbit_eV": 4.65, "least_direct_gap_with_spin_orbit_eV": 4.65, "dimensions_of_bonding": 3, "is_polar": false, "nearest_neighbours_Å": {"Hf–O": 2.05, "Sr–O": 2.45}, "neighbours": {"Sr": "7 O (1 at 2.45, 2 at 2.55 and 4 at 2.86 Å) [2 more O at 3.10 Å]", "Hf": "6 O (4 at 2.05 and 2 at 2.11 Å) [HfO₆ octahedron]", "O1": "1 Hf at 2.11 Å and 5 Sr (1 at 2.45 and 4 at 2.86 Å)", "O2": "2 Hf at 2.05 Å (158° apart) and 2 Sr at 2.55 Å"}, "shortest_distances_of_other_pairs_Å": {"Sr–Hf": 3.46, "Sr–Sr": 3.86}, "lowest_mixture_of_other_formulas": [{"formula": "SrHfO3", "space_group": "Pnma", "share_of_atoms": 0.714, "formation_energy_eV_per_atom": -3.652, "structure_is_from": "the Materials Project"}, {"formula": "SrO", "space_group": "Fm-3m", "share_of_atoms": 0.286, "formation_energy_eV_per_atom": -2.976, "structure_is_from": "the Materials Project"}], "energy_above_that_mixture_meV_per_atom": 18}, "notes_on_the_results": {"notes": ["Through its 7 O, Sr shares edges with 9 Sr and 4 Hf, and corners with 4 Sr and 1 Hf. Through its 6 O, Hf shares edges with 8 Sr, and corners with 2 Sr and 4 Hf (Hf–O–Hf 158°).", "Another structure of this formula, one from the Materials Project in space group P4_2/ncm, lies 6 meV per atom below the crystal. That structure has a formation energy of −3.447 eV per atom and 15.2 Å³ per atom, and is listed with 28 atoms in its primitive cell. On its own mesh of k-points, that structure's gap is 4.4 eV in r²SCAN.", "No moments survive from a start with parallel spins.", "The band gap is direct, at Γ."]}, "run_times": {"relaxation_and_ground_state": ["The learned potential PET-MAD, first guess at the structure, which DFT may not use (28 atoms): 12 s on 4 vCPUs (Intel Xeon).", "r²SCAN single point, 3 runs (28 atoms): from 20 s (25 k-points) to 34 s (25 k-points, spin-polarised) on 4 vCPUs (AMD EPYC), summing to 83 s.", "r²SCAN relaxation (28 atoms, 25 k-points, 6 steps): 11 s on 16 vCPUs (AMD EPYC).", "r²SCAN single point with band energies (28 atoms, 25 k-points, bands at 29 k-points): 13 s on 16 vCPUs (AMD EPYC).", "r²SCAN single point with band energies (28 atoms, 25 k-points, bands at 3 k-points): 15 s on 4 vCPUs (AMD EPYC).", "r²SCAN+SOC single point with band energies (28 atoms, 25 k-points, bands at 8 k-points): 26 s on 16 vCPUs (AMD EPYC).", "Together these used 21 vCPU-minutes."]}}